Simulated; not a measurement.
{"formula": "CaRu2Si2", "space_group": "I4/mmm", "property": "Bader charges", "method": {"name": "r²SCAN, with Bader's analysis of the density", "program": "our DFT code", "known_error": "In our tests on over 100 crystals, our DFT code's and VASP's mean charges of an element differed by 0.01 e in the median, and by about 0.3 e at most, in perchlorates, where our DFT code's match a calculation with all the electrons."}, "notes": ["A Bader charge is not an oxidation state: in a salt it's usually smaller, and in an alloy it also counts how the atoms share the space.", "Our own script averages the atoms' charges, and gives any maximum of the density on a bond between two like atoms of a non-metal or metalloid to those atoms.", "Electrons between the atoms, as in an electride, count as an atom's unless the density has a maximum there."], "values": {"mean_charges_e": {"Ca": 1.43, "Ru": -1.06, "Si": 0.34}, "mean_basin_volumes_Å3": {"Ca": 12.8, "Ru": 20.7, "Si": 15.0}}, "structure": {"cell": {"a": 4.192, "c": 9.593}, "sites": [["Ca", "2a", 0, 0, 0], ["Ru", "4d", 0, 0.5, 0.25], ["Si", "4e", 0, 0, 0.3637]], "relaxed_in": "r²SCAN", "starting_structure": "a calculated one, made by putting other elements into a structure from the Materials Project or the Crystallography Open Database and relaxing it with the learned potential PET-OMat"}, "ground_state": {"method": "r²SCAN", "program": "our DFT code", "energy_above_hull_meV_per_atom": 0, "magnetic_order": "none"}, "run_times": {"this_property": ["Our DFT code, r²SCAN single point with Bader charges (5 atoms, 1,152 k-points): 12 s on 4 vCPUs (AMD EPYC)."]}}